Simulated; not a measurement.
{"formula": "TiWRh6", "space_group": "P4/mmm", "property": "orbital make-up of the electronic states", "method": {"name": "r²SCAN, with Löwdin's projections of the states", "program": "our DFT code", "known_error": "In our tests on 61 crystals, our DFT code and VASP agreed within 0.05 eV on a centre and 1 point on a share nine times in ten, but another choice of orbitals often changes a share by 10 to 60% of itself, and typically moves a centre by 0.1 eV, or by 0.3 for an early metal's d and 0.7 for a metal's p."}, "notes": ["Our DFT code projects the states on free atoms' orbitals, made orthogonal by Löwdin's method, and our own script averages over energy, so counts and shares are approximate.", "A shell's centre is the mean energy of the middle 80% of its filled states, over all its element's atoms, and its marks are the means around their 10% and 90% points. Its count includes its share of the bonds, so a formally empty shell has one too.", "Energies are from the Fermi level, and states are counted down to −12 eV, or −17 for Ti 3d and W 5d. A shell may have gaps between its marks, so its centre is a mean and needn't be a level. Weight in a distant band can pull a mark far out, and the centre too.", "Densities of states are of both spins, and are converged to about 5%, except beside narrow peaks and in dips. Those at the Fermi level are averaged over about 0.1 eV, so beside a steep edge they take in its tail.", "The rest of the states lies in shells that aren't named, such as most elements' outer s, or in no orbital, as between the atoms. Most metals' empty p shells aren't projected on, so their neighbours' counts and shares take in part of that weight.", "These states are calculated without spin–orbit coupling, which would split W 5d."], "values": {"filled_shells": {"Ti 3d": {"electrons_per_atom": 2.7, "centre_eV": -2.57, "lower_mark_eV": -5.1, "upper_mark_eV": -0.6}, "W 5d": {"electrons_per_atom": 4.7, "centre_eV": -3.58, "lower_mark_eV": -5.7, "upper_mark_eV": -1.0}, "Rh 4d": {"electrons_per_atom": 8.2, "centre_eV": -3.14, "lower_mark_eV": -5.4, "upper_mark_eV": -1.0}}, "states_at_the_fermi_level_per_eV_per_atom": 0.47, "mean_states_per_eV_per_atom_in_ranges_from_the_fermi_level": {"−1.5 to 0 eV": 1.0, "−0.3 to 0 eV": 0.51, "0 to 0.3 eV": 0.48, "0 to 1.5 eV": 0.89}, "shares_at_the_fermi_level_percent": {"Rh 4d": 75, "W 5d": 7, "Ti 3d": 7, "the rest": 11}, "states_at_the_fermi_level_per_eV_per_atom_of_its_element": {"Ti 3d": 0.25, "W 5d": 0.26, "Rh 4d": 0.47}}, "structure": {"cell": {"a": 5.406, "c": 3.83}, "sites": [["Ti", "1a", 0, 0, 0], ["W", "1c", 0.5, 0.5, 0], ["Rh", "2f", 0, 0.5, 0], ["Rh", "4k", 0.2521, 0.2521, 0.5]], "relaxed_in": "r²SCAN", "starting_structure": "a calculated one from the Alexandria database"}, "ground_state": {"method": "r²SCAN", "program": "our DFT code", "energy_above_hull_meV_per_atom": 0, "magnetic_order": "none"}, "notes_on_the_results": {"notes": ["Within 1.5 eV of the Fermi level the density of states, per eV and atom and averaged over about 0.1 eV, is highest (1.68) at the lower end of that range. Within 1.5 eV of the Fermi level it is lowest (0.45) at +0.75 eV."]}, "run_times": {"this_property": ["Our DFT code, r²SCAN single point with density of states (8 atoms, 441 k-points, 2,448-point k-mesh for the density of states): 49 s on 4 vCPUs (AMD EPYC)."]}}